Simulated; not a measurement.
{"material": "Cd(0001) on Ti-ended TiB₂(0001) (aluminium diboride structure)", "family": "metal films on borides", "design": {"metal": "Cd(0001)", "substrate": "TiB2(0001):Ti"}, "interface": "Cd(0001) on Ti-ended TiB₂(0001) (aluminium diboride structure)", "metal_structure": "hcp", "model": "A clean film on a clean face, at 0 K. It is strained to a common cell with at least six of its atoms to a layer, and never to a smaller one or a multiple of that, even where the two lattices match, so it usually meets the face at many different sites. The work of adhesion is the work to part them, or twice the metal's surface energy if that is less. The contact angle follows from it by the Young–Dupré equation.", "method": "r²SCAN+rVV10 with PAW at 450 eV, in the DFT code. The learned potential PET-MAD searched for the face's reconstruction and the film's placing, and DFT relaxed the lowest that it found, with the ceramic's lower half held and the film's outer layers rigid. There is no dipole correction. Each material's crystal and surface energy, and an insulator's band edges, were calculated once beforehand, and aren't among this design's timed runs.", "check_against_measurements": {"summary": "The work of adhesion was compared with published wetting, mostly read at second hand (Samsonov 1973, Passerone 2006 and 2007, and others). Nearly all is of liquid drops, whose works were divided by 0.78, the median ratio of the liquids' measured tensions to the calculated surface energies. On 18 pairs, changes were 1.21 J/m² off, against 1.36 for predicting none. All 18 were calculated to wet fully, though 13 were measured at over 90°, perhaps on oxidised faces. Each value is then twice the metal's surface energy, whatever the substrate. With one disputed pair, Cu on TiB₂, the method is no better than predicting no change. The height is unchecked. Those pairs are all on TiB₂, ZrB₂ and HfB₂, so the other borides are unchecked, as are films of Sb, Bi and compounds.", "properties": {"work of adhesion": {"bar": "missed, with an error in a change of 1.21 J/m² where at most 0.45 was allowed, and 55% of signs right where 80% were needed", "least_change_taken_as_resolved": "1.3 J/m²"}}}, "caution": "Some of these results are doubtful; see the notes after them.", "work_of_adhesion_J_per_m2": 0.92, "work_to_part_J_per_m2": 3.04, "work_to_part_before_sides_relax_J_per_m2": 3.22, "work_to_part_by_PET_MAD_J_per_m2": 2.97, "given_back_as_sides_relax_J_per_m2": {"film": 0.17, "ceramic": 0.0}, "contact_angle_degrees": 0, "metal_surface_energy_J_per_m2": 0.46, "ceramic_surface_energy_mean_of_both_faces_J_per_m2": 4.68, "first_layer_above_highest_ceramic_atom_angstrom": 2.4, "first_layer_to_nearest_ceramic_atom": {"Cd–Ti": {"least_angstrom": 2.93, "mean_angstrom": 2.95, "film_atoms": 7, "film_atoms_near_the_least": 7, "near_means_within_angstrom": 0.35}, "Cd–B": {"least_angstrom": 3.91, "mean_angstrom": 3.94, "film_atoms": 7, "film_atoms_near_the_least": 7, "near_means_within_angstrom": 0.35}}, "in_the_top_angstrom_of_a_cell_of_the_bare_face": "1 Ti", "area_angstrom2": 55.4, "film_principal_strains": [0.0181, 0.0181], "angle_as_laid_between_film_shortest_in_plane_bond_and_face_shortest_repeat_degrees": 21.8, "k_mesh": [4, 4, 1], "structure_relaxed_by_PET_MAD": {"cell_angstrom": [[-7.556, 2.618, 0.0], [-6.045, -5.235, 0.0], [0.0, 0.0, 29.515]], "elements": ["Ti", "Ti", "Ti", "Ti", "Ti", "Ti", "Ti", "B", "B", "B", "B", "B", "B", "B", "B", "B", "B", "B", "B", "B", "B", "Ti", "Ti", "Ti", "Ti", "Ti", "Ti", "Ti", "B", "B", "B", "B", "B", "B", "B", "B", "B", "B", "B", "B", "B", "B", "Ti", "Ti", "Ti", "Ti", "Ti", "Ti", "Ti", "B", "B", "B", "B", "B", "B", "B", "B", "B", "B", "B", "B", "B", "B", "Cd", "Cd", "Cd", "Cd", "Cd", "Cd", "Cd", "Cd", "Cd", "Cd", "Cd", "Cd", "Cd", "Cd", "Cd", "Cd", "Cd", "Cd", "Cd", "Cd", "Cd", "Cd", "Cd", "Cd", "Cd", "Cd", "Cd", "Cd"], "positions_angstrom": [[-10.572, -2.619, 13.41], [-9.066, -0.001, 13.419], [-7.547, -2.614, 13.416], [-6.046, 0.005, 13.411], [-4.533, -2.625, 13.416], [-3.024, -0.004, 13.41], [-7.561, 2.621, 13.417], [-4.533, 0.873, 11.878], [-9.066, -1.744, 11.878], [-7.556, -4.361, 11.878], [-6.044, -1.744, 11.878], [-12.09, -1.745, 11.878], [-3.022, -1.746, 11.878], [-7.557, 0.874, 11.878], [-9.066, -3.49, 11.87], [-7.556, -0.872, 11.87], [-6.045, -3.49, 11.87], [-4.534, -0.873, 11.87], [-10.578, -0.873, 11.87], [-1.512, -0.873, 11.87], [-6.045, 1.746, 11.869], [-10.578, -2.616, 10.265], [-9.067, 0.001, 10.265], [-7.556, -2.616, 10.265], [-6.045, 0.001, 10.265], [-4.534, -2.617, 10.265], [-3.022, 0.001, 10.265], [-0.0, 0.001, 10.265], [-4.534, 0.872, 8.652], [-9.068, -1.745, 8.652], [-7.556, -4.363, 8.652], [-6.045, -1.745, 8.652], [-12.09, -1.745, 8.652], [-3.022, -1.745, 8.652], [-7.556, 0.872, 8.652], [-9.068, -3.49, 8.652], [-7.556, -0.872, 8.652], [-6.045, -3.49, 8.652], [-4.534, -0.872, 8.652], [-10.579, -0.872, 8.652], [-1.511, -0.872, 8.652], [-6.045, 1.745, 8.652], [-10.579, -2.618, 6.996], [-9.068, 0.0, 6.996], [-7.556, -2.618, 6.996], [-6.045, 0.0, 6.996], [-4.534, -2.618, 6.996], [-3.022, 0.0, 6.996], [0.0, 0.0, 6.996], [-4.534, 0.872, 5.5], [-9.068, -1.745, 5.5], [-7.556, -4.363, 5.5], [-6.045, -1.745, 5.5], [-12.09, -1.745, 5.5], [-3.022, -1.745, 5.5], [-7.556, 0.872, 5.5], [-9.068, -3.49, 5.5], [-7.556, -0.873, 5.5], [-6.045, -3.49, 5.5], [-4.534, -0.873, 5.5], [-10.579, -0.873, 5.5], [-1.511, -0.873, 5.5], [-6.045, 1.745, 5.5], [-15.108, 1.779, 15.854], [-12.062, -3.453, 15.826], [-13.598, -0.875, 15.88], [-15.135, -3.517, 15.853], [-16.592, -0.908, 15.819], [-10.542, -0.886, 15.853], [-18.171, -3.49, 15.822], [-9.082, -0.04, 18.452], [-11.913, -1.173, 18.495], [-14.252, 0.687, 18.5], [-14.691, -2.254, 18.505], [-17.139, -0.375, 18.612], [-17.434, -3.383, 18.621], [-12.329, -4.236, 18.606], [-15.995, 0.952, 21.229], [-11.245, -2.788, 21.229], [-13.62, -0.918, 21.229], [-14.052, -3.91, 21.229], [-16.426, -2.04, 21.229], [-10.813, 0.204, 21.229], [-19.233, -3.162, 21.229], [-9.086, -0.046, 24.015], [-11.893, -1.167, 24.015], [-14.267, 0.702, 24.015], [-14.699, -2.289, 24.015], [-17.074, -0.419, 24.015], [-17.506, -3.411, 24.015], [-12.324, -4.159, 24.015]]}, "structure_relaxed_by_DFT": {"cell_angstrom": [[-7.556, 2.618, 0.0], [-6.045, -5.235, 0.0], [0.0, 0.0, 29.515]], "elements": ["Ti", "Ti", "Ti", "Ti", "Ti", "Ti", "Ti", "B", "B", "B", "B", "B", "B", "B", "B", "B", "B", "B", "B", "B", "B", "Ti", "Ti", "Ti", "Ti", "Ti", "Ti", "Ti", "B", "B", "B", "B", "B", "B", "B", "B", "B", "B", "B", "B", "B", "B", "Ti", "Ti", "Ti", "Ti", "Ti", "Ti", "Ti", "B", "B", "B", "B", "B", "B", "B", "B", "B", "B", "B", "B", "B", "B", "Cd", "Cd", "Cd", "Cd", "Cd", "Cd", "Cd", "Cd", "Cd", "Cd", "Cd", "Cd", "Cd", "Cd", "Cd", "Cd", "Cd", "Cd", "Cd", "Cd", "Cd", "Cd", "Cd", "Cd", "Cd", "Cd", "Cd", "Cd"], "positions_angstrom": [[-10.569, -2.616, 13.415], [-9.07, -0.002, 13.421], [-7.548, -2.613, 13.423], [-6.051, 0.009, 13.415], [-4.534, -2.627, 13.424], [-3.028, -0.01, 13.414], [-7.565, 2.621, 13.424], [-4.534, 0.872, 11.893], [-9.066, -1.746, 11.894], [-7.557, -4.363, 11.896], [-6.045, -1.745, 11.896], [-12.091, -1.746, 11.896], [-3.024, -1.747, 11.894], [-7.558, 0.874, 11.894], [-9.066, -3.491, 11.886], [-7.556, -0.872, 11.885], [-6.045, -3.491, 11.886], [-4.536, -0.874, 11.885], [-10.579, -0.874, 11.884], [-1.513, -0.873, 11.885], [-6.046, 1.746, 11.886], [-10.578, -2.617, 10.274], [-9.068, -0.0, 10.274], [-7.556, -2.618, 10.275], [-6.046, 0.0, 10.274], [-4.534, -2.618, 10.275], [-3.023, -0.001, 10.274], [-0.001, 0.0, 10.275], [-4.534, 0.872, 8.652], [-9.068, -1.745, 8.652], [-7.556, -4.363, 8.652], [-6.045, -1.745, 8.652], [-12.09, -1.745, 8.652], [-3.022, -1.745, 8.652], [-7.556, 0.872, 8.652], [-9.068, -3.49, 8.652], [-7.556, -0.872, 8.652], [-6.045, -3.49, 8.652], [-4.534, -0.872, 8.652], [-10.579, -0.872, 8.652], [-1.511, -0.872, 8.652], [-6.045, 1.745, 8.652], [-10.579, -2.618, 6.996], [-9.068, 0.0, 6.996], [-7.556, -2.618, 6.996], [-6.045, 0.0, 6.996], [-4.534, -2.618, 6.996], [-3.022, 0.0, 6.996], [0.0, 0.0, 6.996], [-4.534, 0.872, 5.5], [-9.068, -1.745, 5.5], [-7.556, -4.363, 5.5], [-6.045, -1.745, 5.5], [-12.09, -1.745, 5.5], [-3.022, -1.745, 5.5], [-7.556, 0.872, 5.5], [-9.068, -3.49, 5.5], [-7.556, -0.873, 5.5], [-6.045, -3.49, 5.5], [-4.534, -0.873, 5.5], [-10.579, -0.873, 5.5], [-1.511, -0.873, 5.5], [-6.045, 1.745, 5.5], [-15.136, 1.774, 15.838], [-12.054, -3.441, 15.803], [-13.605, -0.877, 15.874], [-15.129, -3.53, 15.837], [-16.592, -0.923, 15.795], [-10.548, -0.868, 15.844], [-18.2, -3.49, 15.799], [-9.088, -0.033, 18.425], [-11.918, -1.164, 18.47], [-14.258, 0.686, 18.469], [-14.689, -2.255, 18.48], [-17.149, -0.366, 18.561], [-17.435, -3.376, 18.568], [-12.335, -4.24, 18.558], [-15.993, 0.95, 21.106], [-11.243, -2.789, 21.106], [-13.618, -0.919, 21.106], [-14.05, -3.911, 21.106], [-16.425, -2.041, 21.106], [-10.811, 0.202, 21.106], [-19.231, -3.163, 21.106], [-9.084, -0.047, 23.892], [-11.891, -1.169, 23.892], [-14.266, 0.701, 23.892], [-14.698, -2.29, 23.892], [-17.072, -0.421, 23.892], [-17.504, -3.412, 23.892], [-12.323, -4.16, 23.892]]}, "work_of_adhesion_is_capped": "The calculated work to part is larger than the metal's own work of cohesion, so the work of adhesion is the latter. The work to part is the interface's, and a margin of under about 0.1 J/m² doesn't settle which would break first.", "notes_on_the_results": {"warnings": ["The first layer's atoms have moved sideways against one another by 1.0 Å in rms, so that layer has turned or rearranged under the rest of the film, and the results are for that structure. In PET-MAD this placing takes 2.97 J/m² to part, against a median of 2.97 for all 16.", "Relaxed from where they part, the two sides would give 3.16 J/m². The work to part is less, since a side lies lower when it's relaxed as it was first made."]}, "run_times": ["search of a film's placings with PET-MAD (91 atoms): 58 s on 16 vCPUs (AMD EPYC).", "r²SCAN+rVV10 relaxation of a slab, 5 runs (28 to 91 atoms): 33 to 259 s each on 16 vCPUs (Intel Xeon)."]}